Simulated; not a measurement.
{"formula": "MnPSe3", "space_group": "R-3", "property": "a calculation that gave no result", "of": "relaxed structure and ground state", "method": {"name": "OFR2", "program": "VASP 6.6.1", "in_general": "The crystal is relaxed with density functional theory in VASP, a plane-wave PAW code, using OFR2, a meta-GGA functional that takes the density's Laplacian in place of the orbitals' kinetic energy, with spin. DFT starts from a learned potential's guess (PET-MAD or PET-OMat) where that lies near the starting structure, and from the starting structure too where the guess goes far. A few collinear magnetic orders are tried wherever a moment survives, and the relaxation keeps the starting symmetry unless such an order lowers it. All this is at 0 K, for perfectly ordered crystals, without zero-point energy, spin–orbit coupling, a Hubbard U or long-range dispersion forces. VASP gives the energies, forces and stresses, and our own optimiser moves the atoms and the cell, with the stress corrected for the finite cutoff. In our tests 14 of 17 magnets with up to four atoms gave a result, for 4 to 38 core-hours each, and most larger ones hadn't after three hours on 16 CPUs. Its stress missed its energy's slope by enough to move the volumes of elemental H, Mn and Fe by 4 to 5%, and its forces on Zr were noisy by up to 0.08 eV/Å. Two elements that it doesn't take here converged in it to energies that seem too low by over 0.1 eV per atom, and a compound could do the same."}, "notes": ["Its times may leave out other runs that it had begun."], "structure": {"relaxed_in": null, "starting_structure": "a calculated one from the Materials Project", "before_relaxation": {"space_group": "R-3", "cell": {"a": 6.4, "c": 20.716}, "sites": [["Mn", "6c", 0, 0, 0.1676], ["P", "6c", 0, 0, 0.4464], ["Se", "18f", 0.0017, 0.3378, 0.2488]]}}, "notes_on_the_results": {"notes": ["The electrons settled in another state when the bands were calculated."]}, "run_times": {"this_calculation": ["VASP, OFR2 single point, 4 runs (10 atoms, spin-polarised, light settings): from 4.3 min (50 k-points) to 8.0 min (25 k-points) on 4 vCPUs (AMD EPYC), summing to 26 min.", "VASP, OFR2 single point, 7 runs (spin-polarised): from 2.4 min (20 atoms, 25 k-points, light settings) to 19 min (20 atoms, 32 k-points, light settings) on 16 vCPUs, summing to 73 min.", "The learned potential PET-OMat, finite-difference Hessian to precondition DFT's relaxation, 5 runs (10 atoms): 8 to 16 s each on 4 vCPUs (AMD EPYC), summing to 59 s.", "VASP, OFR2 relaxation, 5 runs (10 atoms, spin-polarised): from 42 min (25 k-points, 8 steps) to 1.8 h (98 k-points, 7 steps) on 16 vCPUs, summing to 6.1 h.", "VASP, OFR2 relaxation, with its SCF unconverged (10 atoms, 50 k-points, spin-polarised): 43 min on 16 vCPUs (Intel Xeon).", "VASP, check of an input that wasn't run, unfinished: 1 s on 16 vCPUs (Intel Xeon).", "VASP, OFR2 single point with band energies, 3 runs (10 atoms, 98 k-points, bands at 143 k-points, spin-polarised): 28 to 41 min each on 16 vCPUs (Intel Xeon), summing to 1.8 h.", "Together these used 159 vCPU-hours."]}}